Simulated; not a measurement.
{"formula": "C17H15CdNO6", "space_group": "C2/c", "property": "point defect", "of": {"defect": "H vacancy", "site": ["H", "8f", 0.1355, 0.4135, 0.9135]}, "method": {"name": "r²SCAN+rVV10 supercell at one k-point, searched from several starting structures in PBEsol, corrected for its size, and set against HSE06's band edges", "program": "VASP 6.6.1, with our DFT code for the band edges and the permittivity, our DFT code for the search for higher spins, and pydefect 0.10.1 for the correction"}, "notes": ["The remaining notes are on the crystal's structure and ground state.", "The gap in r²SCAN+rVV10 is typically 20 to 30% too narrow, by our tests."], "caution": "Some of these results are doubtful; see the notes after them.", "structure": {"cell": {"a": 10.053, "b": 20.693, "c": 7.569, "beta": 107.81}, "sites": [["N", "4e", 0, 0.2457, 0.25], ["H", "4e", 0, 0.8518, 0.25], ["H", "8f", 0.0226, 0.256, 0.5958], ["H", "8f", 0.0243, 0.453, 0.5953], ["H", "8f", 0.1355, 0.4135, 0.9135], ["H", "8f", 0.1364, 0.2963, 0.9134], ["H", "8f", 0.2048, 0.0295, 0.2151], ["H", "8f", 0.2142, 0.2413, 0.3188], ["H", "8f", 0.2253, 0.1223, 0.3326], ["Cd", "4e", 0, 0.3556, 0.25], ["C", "4e", 0, 0.0396, 0.25], ["C", "4e", 0, 0.1105, 0.25], ["C", "4e", 0, 0.9041, 0.25], ["C", "8f", 0.0213, 0.4118, 0.8545], ["C", "8f", 0.0222, 0.2976, 0.8542], ["C", "8f", 0.1146, 0.0051, 0.2326], ["C", "8f", 0.1157, 0.0621, 0.7342], ["C", "8f", 0.12, 0.2124, 0.2893], ["C", "8f", 0.1244, 0.1458, 0.2925], ["C", "8f", 0.2428, 0.0969, 0.7223], ["O", "8f", 0.0298, 0.3545, 0.5799], ["O", "8f", 0.1619, 0.4363, 0.3128], ["O", "8f", 0.2464, 0.3433, 0.2469]], "relaxed_in": "r²SCAN+rVV10", "starting_structure": "a measured one from the Crystallography Open Database"}, "values": {"host_band_gap_eV": 4.27, "stable_charges": [1, 0], "further_charges_may_be_stable": true, "transition_levels": [{"charges": "+1/0", "above_valence_band_eV": 1.6, "below_conduction_band_eV": 2.67}], "formation_energy_with_fermi_level_at_valence_band_top_eV": {"+1": 0.12, "0": 1.72, "-1": 6.08}, "formation_energy_with_fermi_level_in_mid_gap_eV": 1.72, "growth_for_these_energies": {"chemical_potentials_from_elements_at_0_K_eV": {"H": -0.32}, "in_equilibrium_with": ["the phases into which the crystal would decompose, in its place", "elemental C", "solid CH₄ from the Materials Project", "solid H₂O from the Materials Project", "solid NH₃·H₂O"]}, "unpaired_electrons": {"+1": 0, "0": 1}, "capture_of_a_carrier": {"charge_before": 1, "captures": "electron", "zero_phonon_line_eV": 2.67, "relaxation_energy_eV": null, "mean_phonon_energy_meV": null, "huang_rhys_factor": null, "classical_barrier_to_nonradiative_capture_eV": null, "emission_peak_if_radiative_eV": null, "emission_width_at_300_K_eV": null}}, "ground_state": {"method": "r²SCAN+rVV10", "program": "our DFT code", "energy_above_hull_meV_per_atom": 193, "magnetic_order": "none"}, "notes_on_the_results": {"notes": ["Charges from +3 to −1 were calculated, in a supercell of 160 atoms whose images lie 10.1 Å apart. There, at one mean-value k-point, away from Γ, VASP relaxed ten defect structures with PBEsol, and then, with r²SCAN+rVV10, the best at each charge that the defect held. A relaxation stops, often at its first step in the second functional, once it is predicted to gain under 4 meV more in the first or 8 meV in the second, and that gain is counted. One that runs out of steps may have up to 50 meV left. The size correction (after Kumagai and Oba) uses a static permittivity of 3.2 to 4.3 by axis. Of the eight sites that H has, only three were calculated.", "Aligned by the mean electrostatic potential, HSE06's valence-band top lies 0.53 eV below r²SCAN+rVV10's, and its conduction-band bottom 0.39 eV above r²SCAN+rVV10's, whose gap is 3.35 eV with the supercell's settings. Unless it is said below, a deep level stays put while those edges move, so its depth changes by that edge's shift.", "No negative state was found to be stable in the gap (though the crossing (0/−1) lies only 0.09 eV inside the conduction band).", "At a charge of +1, one H atom nearby moves 1.0 Å, and then has 1 C at 1.10 Å, while 2 other H atoms move 0.6 to 1.0 Å. At a charge of 0, with one unpaired electron and 71% of the atoms' spin on one C, its nearest C (at first 1.10 Å away) moves by under 0.05 Å on average.", "By these energies the crystal can't form from H₂, N₂ and O₂ at 1000 K and 1 bar (−0.71 eV for H, −1.03 eV for N and −1.10 eV for O), so, of the growths that its competing phases allow, the one that needs the least of those gases is taken, whether or not it is the best. These energies put the crystal 193 meV per atom above its competing phases of other formulas, so it is taken as level with them, which narrows the chemical potentials' range or fixes them.", "Where a closed shell's last filled and first empty orbitals lay close in energy and were at least partly localised, our DFT code relaxed it in r²SCAN+rVV10 both without spin and as a triplet. For the charge of −1, where they lay 0.11 eV apart, the triplet puts an electron into the conduction band, and so isn't counted as a state of the defect; its total energy is 0.13 eV lower than the closed shell's. With the true, wider gap the defect might hold such a triplet, so the spin at −1 is unsure in r²SCAN+rVV10. No state with opposed spins and no net moment was sought.", "At a charge of +1 the defect can capture an electron from the conduction-band bottom, which frees 2.67 eV. The energy that the atoms then give to phonons is uncertain, since before they move the captured carrier may lie partly in a band, so it isn't given, and nor is what follows from it. Any error in HSE06's gap passes into these energies. The electron is taken from its band's edge, though by this method it first traps itself in this crystal, by perhaps 0.28 eV, which would lower the zero-phonon line by as much.", "It didn't settle on every site, so a lower one may have been missed.", "No growth is in equilibrium with so unstable a crystal. Its own atoms' chemical potentials are on average 0.19 eV higher than those that are used, and one element's may be many times that, which would shift the formation energies, but not the levels.", "Only the nearest neighbours are listed, so longer bonds may be left out. HSE06 often makes so wide a gap too narrow, by a few tenths of an eV or, in the widest, by over 2 eV, so levels may lie further from one edge or both than is given, and one just inside the true gap may be missed. The edges' error also passes into the formation energies of charged states, and of those with a shallow or localised carrier."], "on_the_method": {"known_error": "This sort of defect wasn't checked systematically, but donors' levels deeper than 0.1 eV were 0.4 eV from measured ones on average, and anion vacancies' 0.6 eV; formation energies were 0.5 eV off for Schottky and Frenkel pairs, nearly all in halides, and a like calculation of neutral oxygen vacancies was 0.8 eV off."}}, "run_times": {"this_property": ["Our DFT code, r²SCAN single point, 2 runs (80 atoms): 12 s (20 k-points) and 19 s (60 k-points) on 16 vCPUs (AMD EPYC).", "Our DFT code, r²SCAN single point with band energies, 4 runs (80 atoms): from 16 s (24 k-points, bands at 4 k-points) to 34 s (20 k-points, bands at 46 k-points) on 16 vCPUs, summing to 98 s.", "Our DFT code, HSE06 single point with band energies (80 atoms, 9 k-points, bands at 2 k-points): 3.3 min on 32 vCPUs (Intel Xeon).", "Our DFT code, r²SCAN DFPT Γ-point phonons, permittivity and Born charges with their ground state (80 atoms, 20 k-points, further k-points of its own for the field's response): 5.7 min on 16 vCPUs (Intel Xeon).", "pydefect, finite-size charge corrections, 9 runs: 2 to 4 s each on 4 vCPUs, summing to 22 s.", "Our DFT code, r²SCAN+rVV10 relaxation of a supercell's atoms, to compare its spins, 2 runs (159 atoms, 1 k-point): 2.9 min (4 steps) and 23 min (spin-polarised, 10 steps) on 4 vCPUs (Intel Xeon).", "Its runs, timed or not, include those on the perfect crystal, and any on an element, but not those behind its hull of competing phases."]}}